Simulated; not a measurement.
{"formula": "BaSr2As", "space_group": "R3m", "property": "relaxed structure and formation energy", "method": {"name": "r²SCAN+rVV10", "program": "dft"}, "notes": ["A learned potential took the relaxation's first steps, and DFT finished it. No distortion of lower symmetry was looked for, except any that an order of spins or orbitals brings, so the crystal may be unstable against one.", "The hull is built from a list of measured and predicted phases of these elements, in the same method. Most of those were relaxed by a learned potential and then loosely by DFT, which in a few left the potential's cell as it was.", "A label such as Sr1 counts that element's sites, in the structure's order.", "The formation energy is relative to bcc Ba, fcc Sr (ferromagnetic in r²SCAN+rVV10, unlike the real metal; the moments lower that metal by about 8 meV per Sr atom) and grey As.", "Our list of phases has no other structure of this formula, so none was compared."], "caution": "Some of these results are doubtful; see the notes after them.", "structure": {"cell": {"a": 4.582, "c": 32.136}, "sites": [["Ba", "3a", 0, 0, 0], ["Sr", "3a", 0, 0, 0.2197], ["Sr", "3a", 0, 0, 0.4553], ["As", "3a", 0, 0, 0.8381]], "relaxed_in": "r²SCAN+rVV10", "before_relaxation": {"source": "a calculated one from the Alexandria database", "space_group": "R3m", "cell": {"a": 4.579, "c": 32.855}, "sites": [["Ba", "3a", 0, 0, 0], ["Sr", "3a", 0, 0, 0.2183], ["Sr", "3a", 0, 0, 0.4545], ["As", "3a", 0, 0, 0.8367]]}}, "values": {"formation_energy_eV_per_atom": -0.792, "energy_above_hull_meV_per_atom": 77, "cohesive_energy_eV_per_atom": 3.09, "band_gap_eV": 0.0, "states_at_fermi_level_per_eV_per_atom": 0.05, "unenhanced_sommerfeld_coefficient_mJ_per_K2_per_mol_of_atoms": 0.12, "density_g_per_cm3": 3.3, "volume_Å3_per_atom": 48.68, "magnetic_order": "antiferromagnetic", "kind_of_order_is_decided_in_this_method": true, "net_moment_μB_per_formula_unit": 0.0, "dimensions_of_bonding": 3, "is_polar": true, "nearest_neighbours_Å": {"Sr–As": 3.07, "Ba–Sr": 4.51}, "neighbours": {"Ba": "6 Sr (3 at 4.51 and 3 at 4.73 Å) and 6 Ba at 4.58 Å", "Sr1": "3 As at 3.07 Å, 3 Sr at 4.11 Å and 3 Ba at 4.51 Å", "Sr2": "3 As at 3.09 Å, 9 Sr (3 at 4.11 and 6 at 4.58 Å) and 3 Ba at 4.73 Å", "As": "6 Sr (3 at 3.07 and 3 at 3.09 Å) [AsSr₆ octahedron, angles 84 to 97°]"}, "lowest_mixture_of_other_formulas": [{"formula": "Sr5As3", "space_group": "P6_3/mcm", "share_of_atoms": 0.667, "formation_energy_eV_per_atom": -1.293, "structure_is_from": "the Materials Project"}, {"formula": "Ba13Sr2", "space_group": "P-1", "share_of_atoms": 0.285, "formation_energy_eV_per_atom": -0.021, "structure_is_from": "Alexandria"}, {"formula": "BaSr17", "space_group": "C2/m", "share_of_atoms": 0.048, "formation_energy_eV_per_atom": -0.011, "structure_is_by_analogy": true}], "energy_above_that_mixture_meV_per_atom": 77}, "notes_on_the_results": {"notes": ["The states at the Fermi level are averaged over about 0.1 eV. Its bands overlap so little that this average may be what gives it most of them, so they and the Sommerfeld coefficient are only rough.", "Through its 3 As, each Sr shares edges with 3 Sr, and corners with 9 Sr (Sr–As–Sr 96 to 179°). That count leaves out Ba.", "DFT often gives a metal weak moments that the real one lacks, so this one's may not be real.", "It has no gap, as the valence and conduction bands overlap, by at least 0.07 eV.", "Its bands, in r²SCAN+rVV10, touch or overlap only slightly, and that functional can close a real gap."], "on_the_method": {"known_error": "On compounds with a large volume per atom in our tests, it missed measured formation enthalpies by 0.06 eV per atom and volumes by 1.7% on average. Its competing phases and elements may have used any of our builds. Put on one zero, their energies agreed within 0.13 meV per atom in nine of ten, but about one magnetic run in fifty ended in another state."}}, "run_times": {"relaxation_and_ground_state": ["The learned potential PET-MAD, first guess at the structure, which DFT may not use (4 atoms): 10 s on 4 vCPUs (AMD EPYC).", "r²SCAN+rVV10 single point, 5 runs: from 8 s (4 atoms, 200 k-points, light settings) to 22 s (8 atoms, 100 k-points, spin-polarised, light settings) on 4 vCPUs (AMD EPYC), summing to 75 s.", "r²SCAN+rVV10 single point, 2 runs (8 atoms, 100 k-points, spin-polarised, light settings): 14 to 19 s each on 16 vCPUs (AMD EPYC).", "r²SCAN+rVV10 relaxation, 4 runs: from 17 s (4 atoms, 1,250 k-points, 4 steps) to 92 s (8 atoms, 675 k-points, spin-polarised, 6 steps) on 16 vCPUs (AMD EPYC), summing to 2.8 min.", "r²SCAN+rVV10 relaxation (4 atoms, 242 k-points, 5 steps): 18 s on 4 vCPUs (AMD EPYC).", "r²SCAN+rVV10 single point with band energies, 3 runs (8 atoms, 675 k-points, spin-polarised): from 45 s (bands at 14 k-points) to 99 s (bands at 74 k-points) on 16 vCPUs (AMD EPYC), summing to 3.2 min.", "Together these used 1.9 vCPU-hours."]}}